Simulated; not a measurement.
{"formula": "VOF3", "space_group": "Pna2_1", "property": "refractive index and optical absorption", "method": {"name": "r²SCAN+rVV10 by independent particles, moved to HSE06's gap, without excitons, local fields, phonons or spin–orbit coupling", "program": "dft", "known_error": "In our tests on 54 crystals with direct gaps over 1.2 eV, it missed the refractive index measured below the gap by 3% on average, while Abbe numbers were about a quarter too high, and absorption near the edge was often only half the measured."}, "notes": ["Local fields would lower the index and the absorption most for light polarised perpendicular to its layers. In our tests on four layered semiconductors, that index less the one within the layers was 0.2 to 0.6 too high, so a large birefringence may be half the real one, and a small one many times too small or of the wrong sign.", "The onsets share the error of HSE06's gap. In our tests on 35 oxides of early transition metals to which it gave over 4 eV, HSE06's gap was always wider than the measured one, mostly an edge of absorption, by 1.0 eV on average.", "Coordinates of k are in the reciprocal axes of the conventional cell.", "The remaining notes are on the crystal's structure and ground state.", "In our tests on thirteen oxides of pentavalent V, the gap in r²SCAN was from 13% narrower than the measured one to 30% wider, and more often wider."], "caution": "The crystal's structure or ground state is in some doubt; see the notes after the results.", "values": {"refractive_index_at_long_wavelengths": 1.82, "electronic_permittivity": 3.31, "refractive_index_at_589_nm": 1.86, "refractive_index_at_589_nm_by_polarisation": {"along a": 1.86, "along b": 1.89, "along c": 1.84}, "birefringence_at_long_wavelengths": 0.045, "birefringence_at_589_nm": 0.05, "abbe_number": 29, "onset_of_direct_absorption_at_1_per_μm_eV": 5.14, "onset_above_band_gap_eV": 0.03, "onset_of_direct_absorption_at_10_per_μm_eV": 5.8, "direct_absorption_at_589_nm_per_μm": 0, "efficiency_of_an_ideal_solar_cell_0.5_μm_thick_by_direct_absorption_percent": 0.0}, "structure": {"cell": {"a": 9.281, "b": 5.577, "c": 4.804}, "sites": [["V", "4a", 0.2339, 0.0294, 0], ["O", "4a", 0.1763, 0.2357, 0.1933], ["F", "4a", 0.0862, 0.5071, 0.5906], ["F", "4a", 0.0976, -0.0049, 0.754], ["F", "4a", 0.1855, 0.7606, 0.2052]], "relaxed_in": "r²SCAN+rVV10", "starting_structure": "a calculated one from the Materials Project"}, "ground_state": {"method": "r²SCAN+rVV10", "program": "dft", "energy_above_hull_meV_per_atom": 39, "magnetic_order": "none"}, "notes_on_the_results": {"notes": ["Every transition is moved up by 1.53 eV, which makes the least direct gap 5.14 eV, as in HSE06. The band gap in HSE06 is 5.11 eV, and without phonons nothing is absorbed between the two.", "The transition across r²SCAN+rVV10's least direct gap, at the zone-boundary point k = (0, 0.5, 0.5), is weak: its Kane energy 2|p|²/m is 0.03 eV, as a mean over polarisations (0.06 along a, 0.01 along b and 0.01 along c). Several states lie at each end, and the Kane energy is summed over those at one end. The first transition at that point whose mean Kane energy is 1 eV or more lies 1.10 eV higher.", "The polarisations' onsets lie close together: their spread, from where one reaches 1 per μm to where all do, is 0.03 eV.", "Up to 12 eV, the mean ε₂, smoothed by 0.1 eV, has peaks of 9.4 at 6.6 eV, 4.3 at 7.5 eV and 4.3 at 9.3 eV.", "The remaining notes are on the crystal's structure and ground state.", "The crystal's relaxation moved far from the starting structure.", "The crystal lies 39 meV per atom above another structure of this formula, one from our own calculations in space group P2_1/c.", "Another structure of this formula, one from the Materials Project in space group P2_1/c, lies 22 meV per atom below the crystal."]}, "run_times": {"this_property": ["HSE06 single point with band energies (20 atoms, 24 k-points, bands at 8 k-points): 36 s on 16 vCPUs (Intel Xeon).", "r²SCAN+rVV10 single point with independent-particle optics (20 atoms, 90 k-points, 156 bands, k·p interpolation between the k-points): 1.9 min on 4 vCPUs (Intel Xeon).", "r²SCAN+rVV10 single point with independent-particle optics (20 atoms, 90 k-points, 1 k-point for the optics, 54 empty bands): 79 s on 4 vCPUs (Intel Xeon).", "Together these used 23 vCPU-minutes."]}}